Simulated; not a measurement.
{"series": "Ions by the loss of H from MH2Br, in the gas", "what_changes": "the central atom, M", "about": "These values are gathered from the members' own records, and the series may have further members that aren't given here. A pair of members is compared in the methods that have both. The methods disagree on it if two put it in opposite orders, each by more than any stated margin, and it's otherwise too close to tell if one is within that margin. Signs are counted likewise. A percentage is null where the mean size is within the margin. Agreement between methods doesn't show that they're right.", "quantities": [{"quantity": "the threshold at 0 K of dissociative attachment, with the electron on what is lost, in eV", "methods_and_checks": ["A threshold is the least energy that an electron has to bring for the parts at rest, with no barrier or resonance calculated, and a negative one means that the step gives out energy. Single points in PySCF, in a triple-zeta basis with diffuse functions (quadruple zeta for CCSD(T)), on ωB97X-D3(BJ) structures, with a shared spin–orbit shift and, unless the value is vertical, zero-point energy. A member may never have been made. Each ion has the lowest form that any start reached. Other isomers weren't searched for, and may lie lower. Thresholds of attachment aren't checked against measurements."], "members": [{"member": "e⁻ + BH2Br → BHBr + H⁻", "ωB97M-V": 3.72, "PBE0-D3(BJ)": 3.67, "r²SCAN-D4": 3.53, "B2GP-PLYP-D3(BJ)": 3.85, "CCSD(T)": 3.7}, {"member": "e⁻ + AlH2Br → AlHBr + H⁻", "ωB97M-V": 2.81, "PBE0-D3(BJ)": 2.73, "r²SCAN-D4": 2.67, "B2GP-PLYP-D3(BJ)": 2.93, "CCSD(T)": 2.83}, {"member": "e⁻ + GaH2Br → GaHBr + H⁻", "ωB97M-V": 2.51, "PBE0-D3(BJ)": 2.56, "r²SCAN-D4": 2.49, "B2GP-PLYP-D3(BJ)": 2.7, "CCSD(T)": 2.6}, {"member": "e⁻ + InH2Br → InHBr + H⁻", "ωB97M-V": 2.18, "PBE0-D3(BJ)": 2.18, "r²SCAN-D4": 2.09, "B2GP-PLYP-D3(BJ)": 2.28, "CCSD(T)": 2.19}, {"member": "e⁻ + CH2Br → CHBr + H⁻", "note": "The methods disagree on the spin of CHBr: the triplet is lower in PBE0-D3(BJ), by up to 0.05 eV. The relaxed CHBr is taken as the singlet in every method. In the reference determinant of CCSD(T), CHBr is a mixture of spins (⟨S²⟩ is 0.43, against 0.00 for a pure singlet), which makes CCSD(T) less sure.", "ωB97M-V": 3.58, "PBE0-D3(BJ)": 3.93, "r²SCAN-D4": 3.74, "B2GP-PLYP-D3(BJ)": 3.9, "CCSD(T)": 3.63}, {"member": "e⁻ + SiH2Br → SiHBr + H⁻", "ωB97M-V": 1.61, "PBE0-D3(BJ)": 1.99, "r²SCAN-D4": 2.05, "B2GP-PLYP-D3(BJ)": 1.99, "CCSD(T)": 1.76}, {"member": "e⁻ + GeH2Br → GeHBr + H⁻", "ωB97M-V": 1.1, "PBE0-D3(BJ)": 1.33, "r²SCAN-D4": 1.36, "B2GP-PLYP-D3(BJ)": 1.36, "CCSD(T)": 1.2}, {"member": "e⁻ + SnH2Br → SnHBr + H⁻", "ωB97M-V": 0.85, "PBE0-D3(BJ)": 1.0, "r²SCAN-D4": 1.01, "B2GP-PLYP-D3(BJ)": 0.96, "CCSD(T)": 0.84}, {"member": "e⁻ + NH2Br → NHBr + H⁻", "ωB97M-V": 3.21, "PBE0-D3(BJ)": 3.22, "r²SCAN-D4": 3.04, "B2GP-PLYP-D3(BJ)": 3.38, "CCSD(T)": 3.23}, {"member": "e⁻ + PH2Br → PHBr + H⁻", "ωB97M-V": 2.52, "PBE0-D3(BJ)": 2.54, "r²SCAN-D4": 2.43, "B2GP-PLYP-D3(BJ)": 2.65, "CCSD(T)": 2.54}, {"member": "e⁻ + AsH2Br → AsHBr + H⁻", "ωB97M-V": 2.15, "PBE0-D3(BJ)": 2.25, "r²SCAN-D4": 2.17, "B2GP-PLYP-D3(BJ)": 2.33, "CCSD(T)": 2.21}, {"member": "e⁻ + SbH2Br → SbHBr + H⁻", "ωB97M-V": 1.9, "PBE0-D3(BJ)": 2.01, "r²SCAN-D4": 1.92, "B2GP-PLYP-D3(BJ)": 2.08, "CCSD(T)": 1.96}], "agreement": {"margin": 0.05, "all methods": {"on_each_member's_sign": {"agree": 12, "disagree": 0}, "on_each_pair's_order": {"agree": 61, "disagree": 2, "too_close_to_tell": 3}}, "PBE0-D3(BJ) against ωB97M-V": {"on_each_member's_sign": {"agree": 12, "disagree": 0}, "on_each_pair's_order": {"agree": 62, "disagree": 1, "too_close_to_tell": 3}, "mean_difference": 0.106, "mean_absolute_difference_as_percent_of_the_mean_size": 5.4, "mean_absolute_difference_in_changes_between_members_as_percent_of_their_mean_size": 15.9}, "r²SCAN-D4 against ωB97M-V": {"on_each_member's_sign": {"agree": 12, "disagree": 0}, "on_each_pair's_order": {"agree": 61, "disagree": 2, "too_close_to_tell": 3}, "mean_difference": 0.03, "mean_absolute_difference_as_percent_of_the_mean_size": 6.3, "mean_absolute_difference_in_changes_between_members_as_percent_of_their_mean_size": 20.4}, "B2GP-PLYP-D3(BJ) against ωB97M-V": {"on_each_member's_sign": {"agree": 12, "disagree": 0}, "on_each_pair's_order": {"agree": 63, "disagree": 0, "too_close_to_tell": 3}, "mean_difference": 0.189, "mean_absolute_difference_as_percent_of_the_mean_size": 8.1, "mean_absolute_difference_in_changes_between_members_as_percent_of_their_mean_size": 9.0}, "CCSD(T) against ωB97M-V": {"on_each_member's_sign": {"agree": 12, "disagree": 0}, "on_each_pair's_order": {"agree": 64, "disagree": 0, "too_close_to_tell": 2}, "mean_difference": 0.0458, "mean_absolute_difference_as_percent_of_the_mean_size": 2.2, "mean_absolute_difference_in_changes_between_members_as_percent_of_their_mean_size": 5.3}}}, {"quantity": "the threshold at 0 K of dissociative ionisation, in eV", "methods_and_checks": ["A threshold is the least energy that an electron has to bring for the parts at rest, with no barrier or resonance calculated, and a negative one means that the step gives out energy. Single points in PySCF, in a triple-zeta basis with diffuse functions (quadruple zeta for CCSD(T)), on ωB97X-D3(BJ) structures, with a shared spin–orbit shift and, unless the value is vertical, zero-point energy. A member may never have been made. Each ion has the lowest form that any start reached. Other isomers weren't searched for, and may lie lower. The check that follows covers only the members that are marked as within it. On 16 measured thresholds of dissociative ionisation (of halomethanes, three hydrides and three carbonyls), ωB97M-V is off by a mean of 0.25 eV (2.1%), which passes the limit of 3% that was set beforehand, as do its trends."], "members": [{"member": "e⁻ + BH2Br → BHBr⁺ + H + 2 e⁻", "ωB97M-V": 11.83, "PBE0-D3(BJ)": 11.85, "r²SCAN-D4": 11.86, "B2GP-PLYP-D3(BJ)": 11.78, "CCSD(T)": 11.86}, {"member": "e⁻ + AlH2Br → AlHBr⁺ + H + 2 e⁻", "ωB97M-V": 10.79, "PBE0-D3(BJ)": 10.73, "r²SCAN-D4": 10.81, "B2GP-PLYP-D3(BJ)": 10.72, "CCSD(T)": 10.85}, {"member": "e⁻ + GaH2Br → GaHBr⁺ + H + 2 e⁻", "ωB97M-V": 10.65, "PBE0-D3(BJ)": 10.57, "r²SCAN-D4": 10.69, "B2GP-PLYP-D3(BJ)": 10.56, "CCSD(T)": 10.71}, {"member": "e⁻ + InH2Br → InHBr⁺ + H + 2 e⁻", "ωB97M-V": 10.17, "PBE0-D3(BJ)": 10.04, "r²SCAN-D4": 10.14, "B2GP-PLYP-D3(BJ)": 10.03, "CCSD(T)": 10.17}, {"member": "e⁻ + CH2Br → CHBr⁺ + H + 2 e⁻", "ωB97M-V": 13.33, "PBE0-D3(BJ)": 13.35, "r²SCAN-D4": 13.35, "B2GP-PLYP-D3(BJ)": 13.24, "CCSD(T)": 13.29}, {"member": "e⁻ + SiH2Br → SiHBr⁺ + H + 2 e⁻", "ωB97M-V": 11.38, "PBE0-D3(BJ)": 11.43, "r²SCAN-D4": 11.49, "B2GP-PLYP-D3(BJ)": 11.38, "CCSD(T)": 11.51}, {"member": "e⁻ + GeH2Br → GeHBr⁺ + H + 2 e⁻", "ωB97M-V": 11.05, "PBE0-D3(BJ)": 11.02, "r²SCAN-D4": 11.11, "B2GP-PLYP-D3(BJ)": 11.0, "CCSD(T)": 11.17}, {"member": "e⁻ + SnH2Br → SnHBr⁺ + H + 2 e⁻", "ωB97M-V": 10.54, "PBE0-D3(BJ)": 10.42, "r²SCAN-D4": 10.49, "B2GP-PLYP-D3(BJ)": 10.39, "CCSD(T)": 10.56}, {"member": "e⁻ + NH2Br → NHBr⁺ + H + 2 e⁻", "note": "The singlet of NHBr⁺ lies too close to its triplet to be sure of its spin.", "ωB97M-V": 14.12, "PBE0-D3(BJ)": 13.91, "r²SCAN-D4": 13.81, "B2GP-PLYP-D3(BJ)": 14.02, "CCSD(T)": 14.16}, {"member": "e⁻ + PH2Br → PHBr⁺ + H + 2 e⁻", "ωB97M-V": 12.11, "PBE0-D3(BJ)": 12.16, "r²SCAN-D4": 12.2, "B2GP-PLYP-D3(BJ)": 12.07, "CCSD(T)": 12.15}, {"member": "e⁻ + AsH2Br → AsHBr⁺ + H + 2 e⁻", "ωB97M-V": 11.65, "PBE0-D3(BJ)": 11.64, "r²SCAN-D4": 11.72, "B2GP-PLYP-D3(BJ)": 11.56, "CCSD(T)": 11.66}, {"member": "e⁻ + SbH2Br → SbHBr⁺ + H + 2 e⁻", "ωB97M-V": 11.0, "PBE0-D3(BJ)": 10.94, "r²SCAN-D4": 11.01, "B2GP-PLYP-D3(BJ)": 10.87, "CCSD(T)": 10.96}], "agreement": {"margin": 0.05, "all methods": {"on_each_member's_sign": {"agree": 12, "disagree": 0}, "on_each_pair's_order": {"agree": 65, "disagree": 0, "too_close_to_tell": 1}}, "PBE0-D3(BJ) against ωB97M-V": {"on_each_member's_sign": {"agree": 12, "disagree": 0}, "on_each_pair's_order": {"agree": 65, "disagree": 0, "too_close_to_tell": 1}, "mean_difference": -0.0467, "mean_absolute_difference_as_percent_of_the_mean_size": 0.6, "mean_absolute_difference_in_changes_between_members_as_percent_of_their_mean_size": 7.1}, "r²SCAN-D4 against ωB97M-V": {"on_each_member's_sign": {"agree": 12, "disagree": 0}, "on_each_pair's_order": {"agree": 65, "disagree": 0, "too_close_to_tell": 1}, "mean_difference": 0.005, "mean_absolute_difference_as_percent_of_the_mean_size": 0.6, "mean_absolute_difference_in_changes_between_members_as_percent_of_their_mean_size": 8.0}, "B2GP-PLYP-D3(BJ) against ωB97M-V": {"on_each_member's_sign": {"agree": 12, "disagree": 0}, "on_each_pair's_order": {"agree": 65, "disagree": 0, "too_close_to_tell": 1}, "mean_difference": -0.0833, "mean_absolute_difference_as_percent_of_the_mean_size": 0.7, "mean_absolute_difference_in_changes_between_members_as_percent_of_their_mean_size": 4.0}, "CCSD(T) against ωB97M-V": {"on_each_member's_sign": {"agree": 12, "disagree": 0}, "on_each_pair's_order": {"agree": 65, "disagree": 0, "too_close_to_tell": 1}, "mean_difference": 0.0358, "mean_absolute_difference_as_percent_of_the_mean_size": 0.4, "mean_absolute_difference_in_changes_between_members_as_percent_of_their_mean_size": 4.7}}}, {"quantity": "the threshold at 0 K of dissociative attachment, with the electron on what remains, in eV", "methods_and_checks": ["A threshold is the least energy that an electron has to bring for the parts at rest, with no barrier or resonance calculated, and a negative one means that the step gives out energy. Single points in PySCF, in a triple-zeta basis with diffuse functions (quadruple zeta for CCSD(T)), on ωB97X-D3(BJ) structures, with a shared spin–orbit shift and, unless the value is vertical, zero-point energy. A member may never have been made. Each ion has the lowest form that any start reached. Other isomers weren't searched for, and may lie lower. Thresholds of attachment aren't checked against measurements."], "members": [{"member": "e⁻ + BH2Br → BHBr⁻ + H", "ωB97M-V": 3.53, "PBE0-D3(BJ)": 3.53, "r²SCAN-D4": 3.56, "B2GP-PLYP-D3(BJ)": 3.61, "CCSD(T)": 3.47}, {"member": "e⁻ + AlH2Br → AlHBr⁻ + H", "ωB97M-V": 1.81, "PBE0-D3(BJ)": 1.7, "r²SCAN-D4": 1.84, "B2GP-PLYP-D3(BJ)": 1.84, "CCSD(T)": 1.81}, {"member": "e⁻ + GaH2Br → GaHBr⁻ + H", "ωB97M-V": 1.19, "PBE0-D3(BJ)": 1.16, "r²SCAN-D4": 1.23, "B2GP-PLYP-D3(BJ)": 1.23, "CCSD(T)": 1.23}, {"member": "e⁻ + InH2Br → InHBr⁻ + H", "ωB97M-V": 0.69, "PBE0-D3(BJ)": 0.6, "r²SCAN-D4": 0.64, "B2GP-PLYP-D3(BJ)": 0.57, "CCSD(T)": 0.62}, {"member": "e⁻ + CH2Br → CHBr⁻ + H", "ωB97M-V": 2.92, "PBE0-D3(BJ)": 2.93, "r²SCAN-D4": 2.9, "B2GP-PLYP-D3(BJ)": 2.92, "CCSD(T)": 2.88}, {"member": "e⁻ + SiH2Br → SiHBr⁻ + H", "ωB97M-V": 1.18, "PBE0-D3(BJ)": 1.15, "r²SCAN-D4": 1.23, "B2GP-PLYP-D3(BJ)": 1.23, "CCSD(T)": 1.19}, {"member": "e⁻ + GeH2Br → GeHBr⁻ + H", "ωB97M-V": 0.5, "PBE0-D3(BJ)": 0.48, "r²SCAN-D4": 0.52, "B2GP-PLYP-D3(BJ)": 0.52, "CCSD(T)": 0.52}, {"member": "e⁻ + SnH2Br → SnHBr⁻ + H", "ωB97M-V": 0.13, "PBE0-D3(BJ)": 0.07, "r²SCAN-D4": 0.1, "B2GP-PLYP-D3(BJ)": 0.03, "CCSD(T)": 0.07}, {"member": "e⁻ + NH2Br → NHBr⁻ (as loosely held pieces) + H", "note": "NHBr⁻ has 1 stretched or broken N–Br bond (3.49 Å). Without the long bond, its pieces are NH (Hirshfeld charge -0.15) and Br (Hirshfeld charge -0.85). So this value isn't comparable with an intact ion's.", "ωB97M-V": 2.36, "PBE0-D3(BJ)": 2.29, "r²SCAN-D4": 2.21, "B2GP-PLYP-D3(BJ)": 2.24, "CCSD(T)": 2.32}, {"member": "e⁻ + PH2Br → PHBr⁻ + H", "ωB97M-V": 1.69, "PBE0-D3(BJ)": 1.66, "r²SCAN-D4": 1.69, "B2GP-PLYP-D3(BJ)": 1.68, "CCSD(T)": 1.67}, {"member": "e⁻ + AsH2Br → AsHBr⁻ + H", "ωB97M-V": 1.31, "PBE0-D3(BJ)": 1.31, "r²SCAN-D4": 1.35, "B2GP-PLYP-D3(BJ)": 1.3, "CCSD(T)": 1.3}, {"member": "e⁻ + SbH2Br → SbHBr⁻ + H", "ωB97M-V": 0.95, "PBE0-D3(BJ)": 0.95, "r²SCAN-D4": 1.0, "B2GP-PLYP-D3(BJ)": 0.95, "CCSD(T)": 0.96}], "agreement": {"margin": 0.05, "all methods": {"on_each_member's_sign": {"agree": 11, "disagree": 0, "too_close_to_tell": 1}, "on_each_pair's_order": {"agree": 63, "disagree": 0, "too_close_to_tell": 3}}, "PBE0-D3(BJ) against ωB97M-V": {"on_each_member's_sign": {"agree": 12, "disagree": 0}, "on_each_pair's_order": {"agree": 64, "disagree": 0, "too_close_to_tell": 2}, "mean_difference": -0.0358, "mean_absolute_difference_as_percent_of_the_mean_size": 2.5, "mean_absolute_difference_in_changes_between_members_as_percent_of_their_mean_size": 3.8}, "r²SCAN-D4 against ωB97M-V": {"on_each_member's_sign": {"agree": 12, "disagree": 0}, "on_each_pair's_order": {"agree": 65, "disagree": 0, "too_close_to_tell": 1}, "mean_difference": 0.000833, "mean_absolute_difference_as_percent_of_the_mean_size": 2.8, "mean_absolute_difference_in_changes_between_members_as_percent_of_their_mean_size": 5.2}, "B2GP-PLYP-D3(BJ) against ωB97M-V": {"on_each_member's_sign": {"agree": 11, "disagree": 0, "too_close_to_tell": 1}, "on_each_pair's_order": {"agree": 64, "disagree": 0, "too_close_to_tell": 2}, "mean_difference": -0.0117, "mean_absolute_difference_as_percent_of_the_mean_size": 3.2, "mean_absolute_difference_in_changes_between_members_as_percent_of_their_mean_size": 6.5}, "CCSD(T) against ωB97M-V": {"on_each_member's_sign": {"agree": 12, "disagree": 0}, "on_each_pair's_order": {"agree": 65, "disagree": 0, "too_close_to_tell": 1}, "mean_difference": -0.0183, "mean_absolute_difference_as_percent_of_the_mean_size": 2.1, "mean_absolute_difference_in_changes_between_members_as_percent_of_their_mean_size": 3.6}}}]}